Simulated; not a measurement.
{"formula": "Cu2(SeO3)2·H2O", "space_group": "P2_1/c", "property": "magnetic ground state among collinear orders", "method": {"name": "r²SCAN", "program": "dft", "known_error": "On insulators without a U in our tests, it told rightly whether a magnet has a net moment or is an antiferromagnet in 124 of 135, missed measured ordered moments by 0.4 μB on average, and gave an order to 9 of 22 that really have none. Its competing phases and elements may have used any of our builds. Put on one zero, their energies agreed within 0.13 meV per atom in nine of ten, but about one magnetic run in fifty ended in another state."}, "notes": ["The moments are spins alone, and a site's is that within a sphere whose radius is about 0.4 of its atom's shortest bond.", "A label such as Cu1 counts that element's sites, in the structure's order.", "r²SCAN binds monovalent Cu in oxides too weakly against divalent Cu and the metal, by about 0.1 eV for each Cu atom in our test against measurement. So it makes Cu₂O unstable against CuO and Cu, though the real one is stable."], "caution": "Some of these results are doubtful; see the notes after them.", "structure": {"cell": {"a": 8.442, "b": 7.461, "c": 10.501, "beta": 111.07}, "sites": [["Cu", "4e", 0.075, 0.1995, 0.0234], ["Cu", "4e", 0.3441, 0.2059, 0.3911], ["H", "4e", 0.1679, 0.5817, 0.105], ["H", "4e", 0.2733, 0.7547, 0.0787], ["Se", "4e", 0.0589, 0.5989, 0.7855], ["Se", "4e", 0.4858, 0.0612, 0.1686], ["O", "4e", 0.0299, 0.0193, 0.8788], ["O", "4e", 0.1214, 0.1248, 0.6729], ["O", "4e", 0.1284, 0.1, 0.3691], ["O", "4e", 0.1616, 0.6976, 0.0589], ["O", "4e", 0.3221, 0.1805, 0.0518], ["O", "4e", 0.3964, 0.0192, 0.2861], ["O", "4e", 0.4594, 0.648, 0.5953]], "relaxed_in": "r²SCAN", "starting_structure": "a measured one from the Crystallography Open Database"}, "values": {"magnetic_order": "ferrimagnetic", "kind_of_order_is_decided_in_this_method": false, "net_moment_μB_per_formula_unit": 1.0, "magnetisation_T": 0.076, "site_moments_μB": {"Cu1": 0.7, "Cu2": [0.67, -0.67], "O1": 0.09, "O2": [0.09, 0.06], "O3": [0.09, -0.09], "O5": [0.09, -0.01], "O6": [0.08, -0.08], "O7": [0.05, -0.05]}, "list_of_orders": [{"order": "spins opposed in none of the Cu1–Cu2 pairs at 3.14 Å, all of the Cu1–Cu1 pairs at 3.20 Å and none of the Cu2–Cu2 pairs at 4.15 Å", "energy_meV_per_magnetic_atom": -2.6}, {"order": "spins opposed in none of the Cu1–Cu2 pairs at 3.14 Å, none of the Cu1–Cu1 pairs at 3.20 Å and all of the Cu2–Cu2 pairs at 4.15 Å", "energy_meV_per_magnetic_atom": -2.2}, {"order": "spins opposed in half of the Cu1–Cu2 pairs at 3.14 Å, all of the Cu1–Cu1 pairs at 3.20 Å and all of the Cu2–Cu2 pairs at 4.15 Å", "energy_meV_per_magnetic_atom": -2.0}, {"order": "spins opposed in all of the Cu1–Cu2 pairs at 3.14 Å, none of the Cu1–Cu1 pairs at 3.20 Å and all of the Cu2–Cu2 pairs at 4.15 Å", "energy_meV_per_magnetic_atom": -1.9}, {"order": "the ground state's order (spins opposed in half of the Cu1–Cu2 pairs at 3.14 Å, none of the Cu1–Cu1 pairs at 3.20 Å and all of the Cu2–Cu2 pairs at 4.15 Å)", "energy_meV_per_magnetic_atom": -1.8}, {"order": "parallel spins", "energy_meV_per_magnetic_atom": 0}]}, "ground_state": {"method": "r²SCAN", "program": "dft", "energy_above_hull_meV_per_atom": 1}, "notes_on_the_results": {"notes": ["By their coarse meshes of k-points, the list's energies can be several meV off.", "The magnetic order is undecided, since the lowest states are too close to rank with confidence. One of them has opposed spins and no net moment, and the values are for another. Spins are opposed in half of the Cu1–Cu2 pairs at 3.14 Å and in none of the Cu1–Cu1 pairs at 3.20 Å.", "No state is clearly lower than this one, of those found from 53 collinear starts. The list's distances and energies, per Cu, are from rougher runs with fewer k-points, on the structure relaxed from parallel spins. With the full k-points, and relaxed only where that promised a gain, this state lies 1.8 meV per Cu below parallel spins. Relaxing this order promised next to no gain, so its structure is the one to which the parallel start relaxed. The gap depends on the order: in r²SCAN and on the same k-points, another state, with opposed spins and no net moment, has a gap that is 0.18 eV wider. The list leaves out further states, from −1.8 up.", "Without a U, the gap in r²SCAN of a compound with moments on an open d shell can be several times too narrow."]}}